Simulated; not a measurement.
{"formula": "Y8CuAl3", "space_group": "P6_3mc", "property": "surface energy and work function", "of": {"face": "(1 0 -1 1)", "terminations": ["Y, with 2 Al at 0.15 Å beneath it as cut", "Cu, with Y3Al at 0.27 Å beneath it as cut"]}, "method": {"name": "r²SCAN on a slab", "program": "dft", "known_error": "In our r²SCAN tests, work functions were 0.2 eV too low on average and up to 0.7 (37 faces of 16 crystals), and five elements' mean surface energies within 21% of measurement; compounds' are untested."}, "notes": ["The surface stress is rough: in our test on one face of a metal, it went from 0.8 to 1.9 N/m with the mesh and the thickness.", "The slab's two sides differ, so its energy and stress are their means, and any pair of numbers is in the order of the terminations.", "The slab is bare and stoichiometric. A learned potential (PET-OMat) chose its cut and starting positions, from which r²SCAN relaxed it, with its middle held. A reconstruction may have been missed, and no other thickness was tried."], "structure": {"cell": {"a": 10.379, "c": 6.778}, "sites": [["Y", "2a", 0, 0, 0], ["Y", "2b", "1/3", "2/3", 0.1171], ["Y", "6c", 0.1717, 0.8283, 0.7655], ["Y", "6c", 0.473, 0.527, 0.4797], ["Cu", "2b", "1/3", "2/3", 0.7131], ["Al", "6c", 0.1647, 0.8353, 0.246]], "relaxed_in": "r²SCAN", "starting_structure": "a guess, made by putting other elements into another crystal's structure, and relaxing or resizing it with learned potentials", "slab": {"atoms": 48, "thickness_A": 10.8, "surface_cell": {"a": 10.38, "b": 12.4, "gamma": 65.3}}}, "values": {"mean_surface_energy_J_per_m2": 1.21, "work_function_eV": [3.37, 3.43], "mean_tensile_surface_stress_averaged_over_directions_N_per_m": 0.9, "outer_atoms_move_out_from_slab_middle_A": [{"Y": -0.29}, {"Cu": -0.29}]}, "ground_state": {"method": "r²SCAN", "program": "dft", "energy_above_hull_meV_per_atom": 3, "magnetic_order": "none"}, "notes_on_the_results": {"notes": ["The cut breaks 15.4 Y–Al (3.03 to 3.74 Å), 13.7 Y–Y (3.35 to 3.57 Å) and 3.4 Y–Cu (2.93 to 2.97 Å) bonds per nm², for the two new faces together.", "Another cut of this face gives 1.19 J/m², as the mean of its two sides."]}, "run_times": {"this_property": ["The learned potential PET-OMat, first guess at the structure, which DFT may not use (24 atoms): 6 s on 4 vCPUs (AMD EPYC).", "The learned potential PET-OMat, screening and relaxations of candidate slabs, 3 runs (at most 96 atoms): from 79 s (1 face) to 4.3 min (11 faces) on 16 vCPUs, summing to 8.0 min.", "r²SCAN relaxation in a fixed cell, 6 runs (cell with vacuum): from 52 s (48 atoms, 16 k-points, 6 steps) to 12 min (96 atoms, 12 k-points, 6 steps) on 16 vCPUs, summing to 30 min.", "r²SCAN single point, 11 runs: from 24 s (24 atoms, 360 k-points) to 5.1 min (96 atoms, 24 k-points, cell with vacuum) on 16 vCPUs, summing to 22 min.", "Together these used 16 vCPU-hours.", "These runs were for 6 cuts of its faces together."]}}